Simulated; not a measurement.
{"title": "On ZnF₂(110), SnCl₄ hands one Cl to one Zn atom, and leaves with one of the surface's halogen atoms", "sort": "barrier of a ligand exchange", "process": "A model of a step in thermal atomic layer etching. Materials and reagents are varied systematically, so this pair needn't be a known or workable etch.", "equation": "F* + SnCl₄ → Cl* + SnFCl₃", "notation": "A star marks what is bound to the surface. Each gas is the one written molecule, though some would condense or form dimers, as those of Al and Ga do strongly.", "surface": "ZnF₂(110). The reacting atom is one of the top Zn atoms, chosen for its low coordination. It starts with 5 F as neighbours, of which no F is terminal. Only paths that hand the ligand to that atom were searched.", "series": [{"series": "On fluorides and fluorinated surfaces, SnCl₄ hands one Cl to a metal atom, and leaves with one of the surface's halogen atoms", "what_changes": "the surface", "here": "ZnF₂(110)"}, {"series": "On the (110) face of a rutile difluoride, SnCl₄ hands one Cl to a metal atom, and leaves with one of the surface's halogen atoms", "what_changes": "the compound", "here": "ZnF₂"}, {"series": "On ZnF₂(110), a reagent hands one Cl to one Zn atom, and leaves with one of the surface's halogen atoms", "what_changes": "the reagent", "here": "SnCl₄"}, {"series": "On ZnF₂(110), MCl₄ hands one Cl to one Zn atom, and leaves with one of the surface's halogen atoms", "what_changes": "the central atom M", "here": "Sn"}], "method": {"slab": "The slab was cut from the crystal, at r²SCAN+rVV10's lattice, as a stoichiometric and nonpolar one whose ending the learned potential PET-MAD chose. Both its sides were relaxed in r²SCAN+rVV10 before its lowest atoms were held. For this record DFT relaxed all but the 40 held atoms of the slab's 144 (Zn₄₈F₉₆), in a periodic cell of 13.24 by 14.13 Å at 62° (1.65 nm²) that is 27.5 Å high.", "dft": "Plane-wave PAW DFT, with a cutoff of 570 eV (around which the plane waves fade out), the Γ point alone, Gaussian smearing of 0.02 eV and a dipole correction. Each gas is one molecule in a box, at the same cutoff. Structures were converged on r²SCAN+rVV10's own forces, to 0.03 eV/Å unless a doubt says otherwise, by our optimiser, in which a learned potential only chooses the next point. Each energy is then a single point with a search for lower electronic states, magnetic ones included. The values in HSE06-D3(BJ), rev-vdW-DF2, RPBE and ωB97M-V are such single points on r²SCAN+rVV10's structures, and not those methods' own minima or saddles. RPBE has no dispersion term, so can put a state that dispersion binds, as it does a large adsorbed molecule, far too high.", "search": "Paths were searched with the potential PET-MAD (PET-MAD-S 1.6, learned from r²SCAN without spin), with D3(BJ) added. From 64 choices of reacting atoms it relaxed 199 poses with the bonds half made, tried to climb from 38 of them to saddles, and drove the bonds from 20 other starts, and found 24 paths, repeats included. The choices were of these sorts: Sn goes to a bridging F that isn't bonded to that Zn atom; Sn goes to a bridging F of the same Zn atom. 5 of the lowest paths were then tried in DFT. The record gives one that runs downhill from the gas if there is one, and otherwise the lowest, preferring those without side reactions. Each saddle has a negative curvature in DFT, and was followed down on both sides. A lower path, or another reaction altogether, may exist. Any barrier between the gas and the path's start wasn't searched for in DFT. Where a path's products lie above its saddle, it was ranked mostly by their energy in the potential. The potential also searched for deeper bound states, from about 30 starts in which the ligand had already passed. In r²SCAN+rVV10, none had a rise to the products over 0.1 eV above the path's largest.", "zero_point_terms": "They are harmonic, from the vibrations of 14 atoms at and around the reacting bonds, with all the others held.", "warnings": "The optimiser's points go through the program's interface for dynamics, which can warn of a trajectory's energy whenever the search jumps to an unrelated structure. A real change of electronic state at a given structure shows against its single point, and is then listed as a doubt."}, "known_errors": ["This sort missed our check against the temperatures at which chlorosilanes begin to exchange Cl for F on fluoride powders, which tests only an order. Over 14 cases, the path's highest point over the free reagent in r²SCAN+rVV10 put 16 of 22 like pairs (73%) in the measured order, where the mark was 75% and chance gives 50%. No other reagent or sort of surface was tested. Si(CH₃)₄, which doesn't react, lay above SiCl₄ on 5 of the 5 fluorides that have both values, where the mark was 5 of 6. No single step's measured barrier was found.", "A search with twice the effort and another seed led DFT to a highest saddle or a product over 0.1 eV lower in 8 of 28 repeated cases (by up to 1.19 eV), and to another sort of outcome in 3. On bare oxides alone, it found a lower one in 4 of 7. A finer k-mesh changed 14 cases' energies by 0.003 eV on average (0.4% of their mean size), and by at most 0.01.", "Molecules and crystals passed our check of the changes between like cases, against measured or tabulated enthalpies, which include the vibrations that these energies lack. r²SCAN+rVV10's mean errors, with their shares of the enthalpies' mean size, were 0.17 eV (5%) for 19 sublimations of halides, 0.10 eV (9%) for 13 gaseous dimers and adducts, 0.31 eV (33%) for 9 gas reactions that each exchange two to four F for Cl (half of it from InF₃ alone) and 0.33 eV (35%) for 4 reactions that form gaseous acetylacetonates. In the first two groups its values mostly lie above the enthalpies. On r²SCAN+rVV10's structures the four shares were 4, 8, 50 and 52% in HSE06-D3(BJ); 11, 10, 39 and 46% in rev-vdW-DF2; 43, 42, 41 and 53% in RPBE; 4, 5, 35 and 24% in ωB97M-V.", "Energies are electronic ones, extrapolated to no smearing, with no zero-point, thermal or entropy terms and no spin–orbit coupling. They hold for this slab and coverage, and the slab's size wasn't varied for this case."], "doubts": ["Some of these results are doubtful; see the notes after them."], "reacting_bonds": {"site_and_mechanism": "Sn goes to a bridging F that isn't bonded to that Zn atom", "bonds_to_form": ["Cl149–Zn43", "Sn145–F131"], "bonds_to_break": ["Sn145–Cl149"]}, "outcome": "One saddle was found on the path. The step's largest rise is from the path's end to the products apart.", "values": [{"quantity": "barrier", "definition": "The energy of the saddle less that of the path's start.", "eV": {"r²SCAN+rVV10": 0.2, "HSE06-D3(BJ)": 0.17, "rev-vdW-DF2": 0.15, "RPBE": 0.11, "ωB97M-V": 0.17}, "agreement": "The slab's 4 methods with dispersion span 0.05 eV, or 25% of r²SCAN+rVV10's value.", "zero_point_term_to_add_eV": {"r²SCAN+rVV10": 0.01}}, {"quantity": "saddle's energy from the gas", "definition": "The energy of the saddle less that of the reactants apart. It's negative where the saddle lies below the gas's level.", "eV": {"r²SCAN+rVV10": -1.28, "HSE06-D3(BJ)": -1.03, "rev-vdW-DF2": -0.82, "RPBE": 0.54, "ωB97M-V": -1.16}, "agreement": "The slab's 4 methods with dispersion agree on the sign, and span 0.46 eV, or 36% of r²SCAN+rVV10's value. RPBE, without dispersion, has the opposite sign to r²SCAN+rVV10.", "zero_point_term_to_add_eV": {"r²SCAN+rVV10": 0.03}}, {"quantity": "reverse barrier", "definition": "The energy of the saddle less that of the path's end.", "eV": {"r²SCAN+rVV10": 0.63, "HSE06-D3(BJ)": 0.48, "rev-vdW-DF2": 0.42, "RPBE": 0.01, "ωB97M-V": 0.54}, "agreement": "The slab's 4 methods with dispersion span 0.21 eV, or 33% of r²SCAN+rVV10's value.", "zero_point_term_to_add_eV": {"r²SCAN+rVV10": -0.02}}, {"quantity": "largest rise", "definition": "Each method's own largest rise from one state to a later one, between the reactants and the products, among the states that it calculated. In r²SCAN+rVV10 it's from the path's end to the products apart.", "eV": {"r²SCAN+rVV10": 2.51, "HSE06-D3(BJ)": 2.14, "rev-vdW-DF2": 1.8, "RPBE": 0.68, "ωB97M-V": 2.29}, "agreement": "The slab's 4 methods with dispersion span 0.71 eV, or 28% of r²SCAN+rVV10's value.", "zero_point_term_to_add_eV": {"r²SCAN+rVV10": -0.04}}, {"quantity": "adsorption energy", "definition": "The energy of the path's start less that of the reactants apart. It's negative where the gas binds. That state is a chemically bound adduct, with Sn145–F130 formed. Only places near the reacting sites were searched.", "eV": {"r²SCAN+rVV10": -1.48, "HSE06-D3(BJ)": -1.21, "rev-vdW-DF2": -0.97, "RPBE": 0.43, "ωB97M-V": -1.33}, "agreement": "The slab's 4 methods with dispersion agree on the sign, and span 0.51 eV, or 34% of r²SCAN+rVV10's value. RPBE, without dispersion, has the opposite sign to r²SCAN+rVV10.", "zero_point_term_to_add_eV": {"r²SCAN+rVV10": 0.02}}, {"quantity": "reaction energy", "definition": "The energy of the products apart less that of the reactants apart. It's negative where the step releases energy. The surface after was relaxed from this path's end, and may not be in its lowest form.", "eV": {"r²SCAN+rVV10": 0.6, "HSE06-D3(BJ)": 0.62, "rev-vdW-DF2": 0.56, "RPBE": 0.68, "ωB97M-V": 0.59}, "agreement": "The slab's 4 methods with dispersion agree on the sign, and span 0.06 eV, or 10% of r²SCAN+rVV10's value. RPBE, without dispersion, has the same sign as r²SCAN+rVV10.", "zero_point_term_to_add_eV": {"r²SCAN+rVV10": 0.0}}, {"quantity": "reaction energy before anything leaves", "definition": "The energy of the path's end less that of the reactants apart.", "eV": {"r²SCAN+rVV10": -1.9, "HSE06-D3(BJ)": -1.51, "rev-vdW-DF2": -1.24, "RPBE": 0.53, "ωB97M-V": -1.7}, "agreement": "The slab's 4 methods with dispersion agree on the sign, and span 0.66 eV, or 35% of r²SCAN+rVV10's value. RPBE, without dispersion, has the opposite sign to r²SCAN+rVV10.", "zero_point_term_to_add_eV": {"r²SCAN+rVV10": 0.04}}, {"quantity": "desorption energy of what leaves", "definition": "The energy of the products apart less that of the path's end. It includes the surface's relaxation afterwards, and no barrier to it was searched for.", "eV": {"r²SCAN+rVV10": 2.51, "HSE06-D3(BJ)": 2.14, "rev-vdW-DF2": 1.8, "RPBE": 0.15, "ωB97M-V": 2.29}, "agreement": "The slab's 4 methods with dispersion agree on the sign, and span 0.71 eV, or 28% of r²SCAN+rVV10's value. RPBE, without dispersion, has the same sign as r²SCAN+rVV10.", "zero_point_term_to_add_eV": {"r²SCAN+rVV10": -0.04}}, {"quantity": "reaction energy once the surface has settled", "definition": "The same equation's energy, with the surface after in the lowest form that a separate search found for the ligand on that atom. It was relaxed by DFT, at a cutoff of 570 eV throughout, and no path to it was calculated. This record's doubts don't cover that form.", "eV": {"r²SCAN+rVV10": 0.07, "rev-vdW-DF2": 0.04, "RPBE": 0.22, "HSE06-D3(BJ)": 0.13, "ωB97M-V": 0.07}, "agreement": "The slab's 4 methods with dispersion agree on the sign, and span 0.09 eV. RPBE, without dispersion, has the same sign as r²SCAN+rVV10."}], "rate_constants": {"about": "log₁₀ of rates in s⁻¹ over one saddle at one site, by harmonic transition-state theory. Each takes its method's energies, and r²SCAN+rVV10's quantum vibrations of the atoms that the zero-point terms cover, with those under 50 cm⁻¹ raised to that. The spread is that of the methods with dispersion. It isn't the whole error, since tunnelling, other paths, anharmonic motion and the other atoms' entropy are left out. None is given where a barrier is too low for the theory, or from a molecule that the method binds by under 3kT. They haven't been checked against measurements, and aren't rates of growth or etching.", "tables": [{"of": "From the path's start over the saddle. The molecule can desorb instead, so this doesn't rank gases by how readily they react. The products lie above this saddle, so the whole step can be far slower.", "rates": [{"celsius": 150, "log10_per_second": {"r²SCAN+rVV10": 9.7, "HSE06-D3(BJ)": 10.0, "rev-vdW-DF2": 10.3, "RPBE": null, "ωB97M-V": 10.0}, "spread_in_decades": 0.6}, {"celsius": 250, "log10_per_second": {"r²SCAN+rVV10": 10.1, "HSE06-D3(BJ)": 10.4, "rev-vdW-DF2": 10.6, "RPBE": null, "ωB97M-V": 10.4}, "spread_in_decades": 0.5}, {"celsius": 350, "log10_per_second": {"r²SCAN+rVV10": 10.4, "HSE06-D3(BJ)": 10.6, "rev-vdW-DF2": 10.8, "RPBE": null, "ωB97M-V": 10.7}, "spread_in_decades": 0.4}]}, {"of": "Backwards from the path's end over the saddle. The molecule can desorb instead, so this doesn't rank gases by how readily they react.", "rates": [{"celsius": 150, "log10_per_second": {"r²SCAN+rVV10": 5.6, "HSE06-D3(BJ)": 7.3, "rev-vdW-DF2": 8.1, "RPBE": null, "ωB97M-V": 6.7}, "spread_in_decades": 2.5}, {"celsius": 250, "log10_per_second": {"r²SCAN+rVV10": 7.0, "HSE06-D3(BJ)": 8.4, "rev-vdW-DF2": 9.1, "RPBE": null, "ωB97M-V": 7.9}, "spread_in_decades": 2.1}, {"celsius": 350, "log10_per_second": {"r²SCAN+rVV10": 8.0, "HSE06-D3(BJ)": 9.2, "rev-vdW-DF2": 9.7, "RPBE": null, "ωB97M-V": 8.7}, "spread_in_decades": 1.7}]}]}, "notes": ["In the potential, 2 of the 24 paths that were found reached the product with no saddle.", "The bond Sn145–F131 is already made at the path's start, so the reagent is chemically bound there, and any barrier to that bond's forming is unknown."], "states": {"about": "All of these are r²SCAN+rVV10's, unless a key names another method. An atom's number is its place in the cell, and a bonded neighbour is any atom within about 1.3 times the sum of the covalent radii, which at a saddle can be a mere contact. Energies count from the surface before the step, with any arriving gas far away. An imaginary wavenumber is from DFT's curvature along a direction that the optimiser's model gave, so its size is a lower limit. A slab's gap and edges are those of the whole thin slab at its k-points, surface states and underside included, so they aren't the material's own. Where a molecule has no bound empty level, its LUMO is a state of its box. The dipole is the whole cell's, and is positive where its positive end is on top.", "in_order": [{"state": "the surface before the step", "is": "a minimum", "bonded_neighbours_Å": {"Zn43": "F87 1.96, F100 2.00, F97 2.00, F120 2.00, F123 2.00", "F131": "Zn24 1.93, Zn26 1.93"}, "bader_charges_e": {"Zn43": 1.52, "F131": -0.75}, "gap_eV": {"r²SCAN+rVV10": 3.8, "HSE06-D3(BJ)": 5.56}, "band_edges_from_the_vacuum_eV": {"r²SCAN+rVV10": {"highest_filled": -8.33, "lowest_empty": -4.53}, "HSE06-D3(BJ)": {"highest_filled": -9.63, "lowest_empty": -4.06}}, "dipole_e_Å": -0.01}, {"state": "the arriving gas", "is": "a molecule of SnCl₄", "lengths_Å": {"Sn145–Cl149": 2.3}, "bonded_neighbours_Å": {"Sn145": "Cl146 2.29, Cl147 2.29, Cl148 2.30, Cl149 2.30", "Cl149": "Sn145 2.30"}, "bader_charges_e": {"Sn145": 2.08, "Cl149": -0.52}, "homo_lumo_gap_eV": {"r²SCAN+rVV10": 4.75, "HSE06-D3(BJ)": 5.72}}, {"state": "the path's start", "is": "a minimum", "energy_eV": -1.48, "lengths_Å": {"Cl149–Zn43": 2.47, "Sn145–F131": 2.1, "Sn145–Cl149": 2.55}, "bonded_neighbours_Å": {"Zn43": "F123 2.02, F97 2.03, F120 2.05, F100 2.08, F87 2.11, Cl149 2.47", "F131": "Zn24 2.10, Zn26 2.18, Sn145 2.10", "Sn145": "F130 2.10, F131 2.10, Cl147 2.31, Cl148 2.31, Cl146 2.55, Cl149 2.55", "Cl149": "Zn43 2.47, Sn145 2.55"}, "bader_charges_e": {"Zn43": 1.48, "F131": -0.78, "Sn145": 2.31, "Cl149": -0.6, "sum over the atoms from the gas": 0.08}, "gap_eV": {"r²SCAN+rVV10": 3.69, "HSE06-D3(BJ)": 4.78}, "dipole_e_Å": -0.3, "other_bonds_since_the_reactants": "Zn27–Cl146 and F130–Sn145 formed"}, {"state": "the saddle", "is": "a saddle", "energy_eV": -1.28, "lengths_Å": {"Cl149–Zn43": 2.38, "Sn145–F131": 2.06, "Sn145–Cl149": 3.52}, "angles_deg": {"Sn145–Cl149–Zn43": 110, "Cl149–Sn145–F131": 70}, "imaginary_wavenumber_per_cm": 24, "bonded_neighbours_Å": {"Zn43": "F123 2.04, F120 2.04, F97 2.08, F87 2.09, F100 2.12, Cl149 2.38", "F131": "Sn145 2.06, Zn24 2.14, Zn26 2.16", "Sn145": "F130 2.04, F131 2.06, Cl148 2.29, Cl147 2.31, Cl146 2.40", "Cl149": "Zn43 2.38, Zn44 2.41"}, "bader_charges_e": {"Zn43": 1.46, "F131": -0.77, "Sn145": 2.32, "Cl149": -0.61}, "gap_eV": {"r²SCAN+rVV10": 3.58, "HSE06-D3(BJ)": 4.74}, "dipole_e_Å": 0.03, "other_bonds_since_the_reactants": "Zn27–Cl146, Zn44–Cl149 and F130–Sn145 formed, and Zn22–F130 parted"}, {"state": "the path's end", "is": "a minimum", "energy_eV": -1.9, "lengths_Å": {"Cl149–Zn43": 2.35, "Sn145–F131": 2.05, "Sn145–Cl149": 4.56}, "bonded_neighbours_Å": {"Zn43": "F120 2.01, F123 2.05, F100 2.10, F97 2.11, F87 2.11, Cl149 2.35", "F131": "Sn145 2.05, Zn24 2.18, Zn26 2.27", "Sn145": "F130 2.05, F131 2.05, F99 2.19, Cl148 2.28, Cl147 2.40, Cl146 2.41", "Cl149": "Zn43 2.35, Zn44 2.35"}, "bader_charges_e": {"Zn43": 1.46, "F131": -0.76, "Sn145": 2.4, "Cl149": -0.59}, "gap_eV": {"r²SCAN+rVV10": 3.55, "HSE06-D3(BJ)": 4.56}, "dipole_e_Å": 0.12, "other_bonds_since_the_reactants": "Zn27–Cl146, Zn44–Cl149, Zn48–Cl147, F99–Sn145 and F130–Sn145 formed, and Zn22–F130 parted"}, {"state": "the surface after the step", "is": "a minimum", "lengths_Å": {"Cl149–Zn43": 2.35}, "bonded_neighbours_Å": {"Zn43": "F120 2.05, F123 2.07, F97 2.07, F87 2.10, F100 2.13, Cl149 2.35", "Cl149": "Zn44 2.33, Zn43 2.35"}, "bader_charges_e": {"Zn43": 1.46, "Cl149": -0.58}, "gap_eV": {"r²SCAN+rVV10": 3.59, "HSE06-D3(BJ)": 4.73}, "band_edges_from_the_vacuum_eV": {"r²SCAN+rVV10": {"highest_filled": -8.16, "lowest_empty": -4.57}, "HSE06-D3(BJ)": {"highest_filled": -8.83, "lowest_empty": -4.1}}, "dipole_e_Å": -0.01, "other_bonds_since_the_reactants": "Zn44–Cl149 formed"}, {"state": "the leaving gas", "is": "a molecule of SnCl₃F", "lengths_Å": {"Sn145–F131": 1.9}, "bonded_neighbours_Å": {"F131": "Sn145 1.90", "Sn145": "F131 1.90, Cl146 2.29, Cl147 2.29, Cl148 2.29"}, "bader_charges_e": {"F131": -0.69, "Sn145": 2.24}, "homo_lumo_gap_eV": {"r²SCAN+rVV10": 4.89, "HSE06-D3(BJ)": 5.87}}]}, "structures": {"about": "Positions in Å of the reacting groups and the atoms that hold them, with the vacuum along +z. The minima and saddles are r²SCAN+rVV10's. The slab is periodic in its plane, so two bonded atoms may be printed a cell apart.", "the path's start": "Zn24 13.25 7.80 13.35; Zn26 13.23 11.00 13.94; Zn27 16.43 9.31 14.05; Zn43 10.07 6.30 14.06; Zn44 9.92 9.37 13.80; Zn48 16.57 6.24 13.79; F87 9.86 6.20 11.96; F97 11.28 4.67 13.95; F99 15.23 7.73 13.47; F100 11.26 7.88 13.45; F120 8.80 4.70 14.15; F123 8.75 7.83 14.03; F130 13.42 6.50 14.99; F131 13.07 9.10 14.99; Sn145 13.26 7.80 16.63; Cl146 15.69 8.45 16.26; Cl147 13.81 6.03 18.02; Cl148 12.69 9.57 18.00; Cl149 10.82 7.13 16.26", "the saddle": "Zn24 13.25 7.82 13.41; Zn26 13.24 11.04 13.89; Zn27 16.50 9.36 13.97; Zn43 9.95 6.36 14.00; Zn44 9.94 9.26 13.99; Zn48 16.58 6.21 13.78; F87 9.88 6.15 11.92; F97 11.26 4.74 14.02; F99 15.23 7.73 13.70; F100 11.32 7.81 13.29; F120 8.77 4.70 14.09; F123 8.60 7.81 13.52; F130 13.28 6.70 15.20; F131 13.23 9.22 15.04; Sn145 13.67 8.04 16.68; Cl146 15.95 8.76 16.40; Cl147 13.98 6.23 18.07; Cl148 12.60 9.58 18.00; Cl149 10.25 7.79 15.88", "the path's end": "Zn24 13.15 7.80 13.43; Zn26 13.27 11.02 13.90; Zn27 16.69 9.47 13.92; Zn43 9.88 6.37 14.02; Zn44 9.88 9.24 14.02; Zn48 16.67 6.14 13.93; F87 9.88 6.14 11.93; F97 11.26 4.77 14.02; F99 15.20 7.81 14.04; F100 11.26 7.80 13.34; F120 8.75 4.70 14.10; F123 8.55 7.80 13.42; F130 13.34 6.52 15.16; F131 13.35 9.13 15.15; Sn145 14.57 7.83 16.15; Cl146 16.27 9.52 16.31; Cl147 16.24 6.11 16.32; Cl148 13.52 7.87 18.17; Cl149 10.03 7.81 15.87"}, "notes_on_the_results": {"doubts": ["This path leaves the surface 0.53 eV above its lowest form, so its reaction energy, and any rise to its products, overstate what the exchange has to cost."]}, "run_times": ["search for a molecule's low forms with the learned potential OrbMol-v2, 2 runs (5 atoms): 13 to 14 s each on 8 vCPUs (AMD EPYC).", "search for the step's paths with the learned potential PET-MAD and D3(BJ) (149 atoms): 5,735 s on 16 vCPUs (AMD EPYC).", "r²SCAN+rVV10 relaxation, with the learned potential PET-MAD choosing the steps, 11 runs (144 to 149 atoms): 40 to 534 s each on 16 vCPUs (AMD EPYC, Intel Xeon).", "r²SCAN+rVV10 single point, with a search for lower electronic states, 14 runs (144 to 149 atoms): 68 to 290 s each on 16 vCPUs (AMD EPYC, AMD EPYC 9755, Intel Xeon, Intel Xeon 6975P-C).", "r²SCAN+rVV10 relaxation of a molecule in the DFT code, with the learned potential PET-MAD choosing the steps, 3 runs (5 atoms): 15 to 23 s each on 8 vCPUs (AMD EPYC, AMD EPYC 9755).", "r²SCAN+rVV10 single point of a molecule in the DFT code, with a search for lower electronic states, 5 runs (5 atoms): 20 to 41 s each on 8 vCPUs (AMD EPYC, AMD EPYC 9755).", "r²SCAN+rVV10 search for saddles and their ends in the DFT code, with the learned potential PET-MAD choosing the steps (149 atoms): 20,937 s on 16 vCPUs (Intel Xeon).", "rev-vdW-DF2 single point of a molecule in the DFT code, with a search for lower electronic states, 4 runs (5 atoms): 17 to 42 s each on 8 vCPUs (AMD EPYC).", "RPBE single point of a molecule in the DFT code, with a search for lower electronic states, 4 runs (5 atoms): 9 to 12 s each on 8 vCPUs (AMD EPYC, AMD EPYC 9755).", "HSE06-D3(BJ) single point of a molecule in the DFT code, with a search for lower electronic states, 2 runs (5 atoms): 20 to 36 s each on 8 vCPUs (AMD EPYC, AMD EPYC 9755).", "ωB97M-V single point of a molecule in the DFT code, with a search for lower electronic states, 2 runs (5 atoms): 51 to 83 s each on 8 vCPUs (AMD EPYC, AMD EPYC 9755).", "rev-vdW-DF2 single point, with a search for lower electronic states, 3 runs (144 atoms): 45 to 55 s each on 16 vCPUs (AMD EPYC).", "RPBE single point, with a search for lower electronic states, 3 runs (144 atoms): 37 to 42 s each on 16 vCPUs (AMD EPYC).", "HSE06-D3(BJ) single point, with a search for lower electronic states (144 atoms): 18 s on one H100.", "ωB97M-V single point, with a search for lower electronic states, 2 runs (144 atoms): 36 to 44 s each on one H200.", "rev-vdW-DF2 single points on 4 structures in the DFT code, with a search for lower electronic states (149 atoms): 243 s on 16 vCPUs (AMD EPYC).", "RPBE single points on 4 structures in the DFT code, with a search for lower electronic states (149 atoms): 367 s on 16 vCPUs (AMD EPYC).", "HSE06-D3(BJ) single points on 4 structures in the DFT code, with a search for lower electronic states (149 atoms): 78 s on one H100.", "ωB97M-V single points on 4 structures in the DFT code, with a search for lower electronic states (149 atoms): 172 s on one H100.", "r²SCAN+rVV10 force constants by finite differences in the DFT code, 5 runs (144 to 149 atoms): 909 to 1,919 s each on 16 vCPUs (AMD EPYC, Intel Xeon, Intel Xeon 6975P-C).", "r²SCAN+rVV10 force constants by finite differences in the DFT code, 2 runs (5 atoms): 98 to 167 s each on 8 vCPUs (AMD EPYC).", "search for bound states with the learned potential PET-MAD and D3(BJ) (149 atoms): 638 s on 16 vCPUs (AMD EPYC).", "HSE06-D3(BJ) single point, with a search for lower electronic states, 2 runs (144 atoms): 18 s each on one H200.", "search for low forms with the learned potential PET-MAD and D3(BJ) (144 atoms): 1,253 s on 16 vCPUs (Intel Xeon).", "ωB97M-V single point, with a search for lower electronic states (144 atoms): 46 s on one H100.", "r²SCAN+rVV10 relaxation of a molecule in the DFT code, with the learned potential OrbMol-v2 choosing the steps, 2 runs (5 atoms): 16 to 20 s each on 16 vCPUs (AMD EPYC).", "HSE06-D3(BJ) single point of a molecule in the DFT code, with a search for lower electronic states, 2 runs (5 atoms): 8 to 11 s each on one H200.", "ωB97M-V single point of a molecule in the DFT code, with a search for lower electronic states, 2 runs (5 atoms): 11 to 16 s each on one H200."]}